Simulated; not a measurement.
{"formula": "KScHBP2O9", "space_group": "P-1", "property": "band gap", "method": {"name": "HSE06, without phonons or spin–orbit coupling, but for the values that name the coupling", "program": "dft"}, "notes": ["HSE06's band edges were sought on its k-mesh, at points where the ground state's bands lie at or near their edges, and where its own levels pointed to a narrower gap. So a place that symmetry doesn't fix is usually taken from those bands, and is only rough.", "Coordinates of k are in the reciprocal axes of the conventional cell."], "values": {"band_gap_eV": 7.11, "gap_type": "indirect, but nearly direct", "valence_top_at": "zone-boundary point k = (0, 0.5, 0)", "conduction_bottom_at": "near k = (0.27, −0.24, 0.02)", "least_direct_gap_eV": 7.13, "least_direct_gap_at": "zone-boundary point k = (0, 0.5, 0)", "band_gap_with_spin_orbit_eV": 7.11}, "structure": {"cell": {"a": 5.277, "b": 8.327, "c": 8.33, "alpha": 88.69, "beta": 79.77, "gamma": 86.8}, "sites": [["K", "2i", 0.2208, 0.3205, 0.119], ["Sc", "2i", 0.2201, 0.8027, 0.1983], ["H", "2i", 0.0911, 0.8741, 0.5222], ["B", "2i", 0.3909, 0.7289, 0.5613], ["P", "2i", 0.2868, 0.9427, 0.8068], ["P", "2i", 0.3073, 0.426, 0.7015], ["O", "2i", 0.0384, 0.998, 0.7445], ["O", "2i", 0.0614, 0.3646, 0.8], ["O", "2i", 0.2202, 0.8043, 0.4568], ["O", "2i", 0.2212, 0.8264, 0.952], ["O", "2i", 0.2432, 0.6059, 0.6647], ["O", "2i", 0.3732, 0.3387, 0.5353], ["O", "2i", 0.437, 0.0812, 0.8475], ["O", "2i", 0.4691, 0.8467, 0.6679], ["O", "2i", 0.4677, 0.5921, 0.2063]], "relaxed_in": "r²SCAN", "starting_structure": "a measured one from the Crystallography Open Database"}, "ground_state": {"method": "r²SCAN", "program": "dft", "energy_above_hull_meV_per_atom": 0, "band_gap_eV": 5.59, "magnetic_order": "none"}, "notes_on_the_results": {"notes": ["Spin–orbit coupling doesn't change the gap in r²SCAN on this structure, and so is taken not to change HSE06's."], "on_the_method": {"known_error": "In our tests on 19 crystals other than halides to which it gave over 6 eV, HSE06 missed the measured gap, mostly an edge of absorption, by 0.65 eV on average, and was usually too narrow."}}, "run_times": {"this_property": ["HSE06 single point with band energies (30 atoms, 18 k-points, bands at 7 k-points): 34 s on 16 vCPUs (AMD EPYC).", "r²SCAN+SOC single point with band energies (30 atoms, 32 k-points, with a search for the band edges over many further k-points): 33 s on 16 vCPUs (AMD EPYC).", "Together these used 18 vCPU-minutes.", "Of these, the runs added for a study of the band edges with spin–orbit coupling (methods run: r²SCAN+SOC) used 8.8 vCPU-minutes.", "A calculation may also rest on runs that weren't added for it."]}}